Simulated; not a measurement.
{"formula": "LaScGeO5", "space_group": "C2/c", "property": "orbital make-up of the electronic states", "method": {"name": "r²SCAN, with Löwdin's projections of the states", "program": "our DFT code", "known_error": "In our tests on 61 crystals, our DFT code and VASP agreed within 0.05 eV on a centre and 1 point on a share nine times in ten, but another choice of orbitals often changes a share by 10 to 60% of itself, and typically moves a centre by 0.1 eV, or by 0.3 for an early metal's d and 0.7 for a metal's p."}, "notes": ["Our DFT code projects the states on free atoms' orbitals, made orthogonal by Löwdin's method, and our own script averages over energy, so counts and shares are approximate.", "A shell's centre is the mean energy of the middle 80% of its filled states, over all its element's atoms, and its marks are the means around their 10% and 90% points. Its count includes its share of the bonds, so a formally empty shell has one too.", "What a shell has below the lowest energy that is counted, as in the 2s bands of N, O and F, is left out, so its count can be short.", "Energies are from the valence-band top, and states are counted down to −12 eV, or −17 for Ge 4s. A shell may have gaps between its marks, so its centre is a mean and needn't be a level. Weight in a distant band can pull a mark far out, and the centre too.", "The shares of the highest filled and the lowest empty state are means over any states that are degenerate with them. Those within 0.3 eV can differ, since a flatter band nearby can outweigh that state.", "The rest of the states lies in shells that aren't named, such as most elements' outer s, or in no orbital, as between the atoms. At the lowest empty state it is so large that the named shells are a poor description. Most metals' empty p shells aren't projected on, so their neighbours' counts and shares take in part of that weight.", "The d shells of La and Sc are wide enough to take in part of the neighbours' states, so their weight in the filled states can be too high.", "The f shell of La is empty in the free atom, so its count is mixed in from other states, and its weight in the filled states depends much on the projection.", "r²SCAN puts the empty f levels of La too low, so their share of the lowest empty states can be too high.", "The remaining notes are on the crystal's structure and ground state.", "The gap in r²SCAN is typically 20 to 30% too narrow, by our tests."], "structure": {"cell": {"a": 6.872, "b": 9.302, "c": 7.276, "beta": 111.63}, "sites": [["La", "4e", 0, 0.3281, 0.25], ["Sc", "4a", 0, 0, 0], ["Ge", "4e", 0, 0.6785, 0.25], ["O", "4e", 0, 0.087, 0.25], ["O", "8f", 0.1109, 0.2124, 0.6165], ["O", "8f", 0.1757, 0.4372, 0.9249]], "relaxed_in": "r²SCAN", "starting_structure": "a calculated one from the Alexandria database"}, "values": {"filled_shells": {"La 5d": {"electrons_per_atom": 1.1, "centre_eV": -2.38, "lower_mark_eV": -4.3, "upper_mark_eV": -0.8}, "La 4f": {"electrons_per_atom": 0.2, "centre_eV": -1.31, "lower_mark_eV": -3.4, "upper_mark_eV": -0.3}, "Sc 3d": {"electrons_per_atom": 1.2, "centre_eV": -2.14, "lower_mark_eV": -4.2, "upper_mark_eV": -0.7}, "Ge 4s": {"electrons_per_atom": 0.5, "centre_eV": -6.62, "lower_mark_eV": -7.0, "upper_mark_eV": -6.2}, "Ge 4p": {"electrons_per_atom": 1.0, "centre_eV": -3.85, "lower_mark_eV": -4.3, "upper_mark_eV": -2.7}, "O 2p": {"electrons_per_atom": 4.9, "centre_eV": -1.94, "lower_mark_eV": -4.4, "upper_mark_eV": -0.4}}, "shares_within_0.3_eV_of_the_valence_band_top_percent": {"O 2p": 92, "Sc 3d": 2, "La 5d": 2, "La 4f": 1, "the rest": 3}, "shares_within_0.3_eV_of_the_conduction_band_bottom_percent": {"Sc 3d": 28, "Ge 4s": 18, "La 4f": 7, "O 2p": 7, "La 5d": 6, "the rest": 33}, "shares_of_the_highest_filled_state_percent": {"O 2p": 95, "La 4f": 1, "La 5d": 1, "the rest": 3}, "shares_of_the_lowest_empty_state_percent": {"Sc 3d": 23, "Ge 4s": 19, "O 2p": 6, "La 5d": 5, "La 4f": 4, "the rest": 43}}, "ground_state": {"method": "r²SCAN", "program": "our DFT code", "energy_above_hull_meV_per_atom": 9, "magnetic_order": "none"}, "run_times": {"this_property": ["Our DFT code, r²SCAN single point with density of states (16 atoms, 100 k-points, 968-point k-mesh for the density of states): 27 s on 16 vCPUs (AMD EPYC)."]}}